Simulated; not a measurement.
{"formula": "CuBS0.75Se1.25", "space_group": "I-42d", "property": "random alloy", "of": {"alloy": "CuB(S1-xSex)2", "x": 0.625}, "method": {"name": "r²SCAN on a special quasirandom cell of 128 atoms, at 0 K and without the entropy of mixing; the gap is HSE06's without spin–orbit coupling, self-consistent on one k-point, plus what a dense mesh adds in the end members, and with degenerate band edges averaged", "program": "The DFT code, and icet 4.0 for the arrangement", "known_error": "In our tests on 14 alloys of tetrahedral semiconductors, the gap (with spin–orbit coupling, where that was calculated) was on average 0.2 eV narrower than the measured one (mostly at low temperature); outside the nitrides the bowing was on average 0.1 eV off, and usually too small; and six alloys' interaction parameters lay on average 0.03 eV from those fitted to phase diagrams, usually above."}, "notes": ["A point with no name holds a band edge of an end member, and in the alloy may lie on a valley's slope.", "The gap with spin–orbit coupling is HSE06's, less the 0.02 eV that the coupling takes from the end members' gaps in r²SCAN, in proportion.", "The distances are means over each shared site's 4 nearest atoms.", "Coordinates of k are in the reciprocal axes of the conventional cell."], "values": {"band_gap_eV": 2.41, "band_gap_with_spin_orbit_eV": 2.39, "gap_type": "direct", "valence_top_at": "Γ", "conduction_bottom_at": "Γ", "gaps_to_the_conduction_edge_at_other_points_eV": {"near k = (0.23, 0, 1)": 2.69, "near k = (0.63, 0, 0)": 2.82}, "bowing_at_this_x_eV": 0.5, "end_members_gaps_in_this_structure_eV": {"CuBS2": 2.76, "CuBSe2": 2.39}, "mixing_energy_meV_per_atom": 12.4, "interaction_parameter_eV_per_shared_site": 0.106, "formation_energy_eV_per_atom": -0.271, "density_g_per_cm3": 5.18, "volume_Å3_per_atom": 15.79, "volume_above_vegards_law_percent": 0.0, "mean_nearest_neighbour_distances_Å": {"Cu–S": 2.28, "Cu–Se": 2.38, "B–S": 1.96, "B–Se": 2.08}}, "structure": {"cell": {"a": 5.178, "c": 9.42}, "sites": [["Cu", "4a", 0, 0, 0], ["B", "4b", 0, 0, 0.5], [{"S": 0.375, "Se": 0.625}, "8d", 0.299, 0.25, 0.125]], "relaxed_in": "r²SCAN", "starting_structure": "one between the relaxed CuBS2 and CuBSe2, both begun in the structure of CuBS2, which is a calculated one from the Materials Project"}, "ground_state": {"method": "r²SCAN", "program": "dft", "energy_above_hull_meV_per_atom": 46}, "notes_on_the_results": {"notes": ["Among measured and predicted phases the hull is of Cu3BSe4 (I-42m), BS (C2/m) and CuBS2 (I-42d), and lies 34 meV per atom below the end members in this structure, from which the mixing energy is taken.", "The structure is the supercell's average, in CuBS2's symmetry, and the atoms lie up to 0.22 Å from its sites. A learned potential took the relaxation's first steps, and DFT finished it.", "The formation energy is relative to fcc Cu, α-rhombohedral B, orthorhombic S₈ and trigonal Se."]}, "run_times": {"this_property": ["r²SCAN single point, 2 runs (8 atoms): 6 s (75 k-points, spin-polarised) and 7 s (400 k-points) on 4 vCPUs (AMD EPYC).", "r²SCAN relaxation (8 atoms, 75 k-points, 5 steps): 6 s on 4 vCPUs (AMD EPYC).", "r²SCAN single point with band energies, 2 runs (8 atoms, 75 k-points): 5 s (bands at 3 k-points) and 8 s (bands at 61 k-points) on 4 vCPUs (AMD EPYC).", "The learned potential PET-MAD, first guess at the structure, which DFT may not use (8 atoms): 13 s on 4 vCPUs (AMD EPYC).", "r²SCAN single point, 4 runs (8 atoms): from 7 s (128 k-points) to 11 s (288 k-points) on 4 vCPUs (AMD EPYC), summing to 37 s.", "r²SCAN relaxation (8 atoms, 75 k-points, 5 steps): 10 s on 4 vCPUs (AMD EPYC).", "r²SCAN relaxation (128 atoms, 2×2×2 k-mesh, 4 steps): 2.3 min on 16 vCPUs (AMD EPYC).", "r²SCAN single point with band energies, 4 runs (8 atoms): from 5 s (16 k-points, bands at 4 k-points) to 10 s (75 k-points, bands at 61 k-points) on 4 vCPUs (AMD EPYC), summing to 30 s.", "r²SCAN single point with band energies (128 atoms, 1 k-point, bands at 9 k-points): 2.2 min on 16 vCPUs (AMD EPYC).", "The learned potential PET-MAD, relaxations of the shaken end members, with the choice of their supercell (128 atoms): 48 s on 4 vCPUs (AMD EPYC).", "HSE06 single point with band energies, 4 runs (8 atoms, bands at 4 k-points): from 11 s (16 k-points) to 21 s (75 k-points) on 16 vCPUs (AMD EPYC), summing to 63 s.", "icet and the learned potential PET-MAD, search for a special quasirandom structure, and its relaxation to start DFT from (128 atoms): 92 s on 4 vCPUs (AMD EPYC).", "r²SCAN+SOC single point with band energies, 2 runs (8 atoms, 16 k-points, bands at 4 k-points): 8 to 13 s each on 4 vCPUs (AMD EPYC).", "HSE06 single point with unfolded bands (128 atoms, 1 k-point, bands at 3 k-points): 37 min on 32 vCPUs (AMD EPYC).", "Together these used 21 vCPU-hours.", "Its runs, timed or not, include those on its pure end members."]}}